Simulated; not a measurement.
{"formula": "Ca2NiAuN", "space_group": "P4/mmm", "property": "Mössbauer parameters", "of": {"nucleus": "197Au"}, "method": {"name": "r²SCAN", "program": "dft", "known_error": "Those of linear gold(I) were 11 to 38% too small, and those of square-planar gold(III) up to 1.9 mm/s off, most of all where the measured one is near zero. These runs use the DFT code's usual PAW data, as the ground state did."}, "notes": ["The hyperfine field rests on the calculated magnetic order, leaves out its orbital and dipolar parts, which can be as large, and isn't given as a value. It has hardly been tested at this nucleus, and may be several times off.", "Spin–orbit coupling is left out, which can move the gradients at and beside Au. In our tests it moved some heavy elements' by next to nothing, and Bi's in Bi₂Se₃ by over half.", "The gradients are those of the magnetic state, whose order, uneven filling of the orbitals or slight distortion can give a site a gradient or an asymmetry that the structure's symmetry forbids.", "The line was fitted to shifts from −1.47 to +2.45 mm/s, so one outside that range may be further off."], "caution": "The crystal's structure or ground state is in some doubt; see the notes after the results.", "structure": {"cell": {"a": 4.987, "c": 3.596}, "sites": [["Ca", "2e", 0, 0.5, 0.5], ["Ni", "1a", 0, 0, 0], ["Au", "1c", 0.5, 0.5, 0], ["N", "1b", 0, 0, 0.5]], "relaxed_in": "r²SCAN", "starting_structure": "a calculated one from the Alexandria database"}, "values": {"sites": {"Au": {"isomer_shift_mm_per_s": null, "quadrupole_splitting_mm_per_s": -1.11, "Vzz_1e21_V_per_m2": -10.5, "asymmetry": 0, "Vzz_axis": "along c", "contact_hyperfine_field_T": null}}}, "ground_state": {"method": "r²SCAN", "program": "dft", "energy_above_hull_meV_per_atom": null, "magnetic_order": "antiferromagnetic"}, "notes_on_the_results": {"notes": ["The parameters are for atoms at rest. Velocities are for the γ ray of 77.3 keV. The splitting has the sign of eQVzz, for the ground level's tabulated quadrupole moment Q of +547 mb (Stone, IAEA, INDC(NDS)-0833, 2021).", "At Au the isomer shift comes out as +7.50 mm/s.", "At Au the calculation gives a contact hyperfine field of zero.", "By Löwdin's projections in the DFT code, Au's d orbitals hold 9.72 electrons, and dxy + dx²−y² − (dxz + dyz)/2 − dz² is +0.01, with z along the axis of Vzz. These counts move charge from anions to cations, so they compare only between sites with like neighbours, and to about 0.03 electron. A positive imbalance makes Vzz more positive, but uneven p orbitals, which aren't counted, often outweigh it.", "The isomer shift is against a source in Pt, from the density at the nucleus by a straight line that is fitted to the measured shifts of 12 sites. It misses those by nearly a fifth of their range, so the shift isn't given as a value.", "The remaining notes are on the crystal's structure and ground state.", "Only some starts reach its moments, and DFT often gives such a metal moments that the real one lacks, so this one's may not be real.", "We don't give the energy above the hull, which is in doubt."]}, "run_times": {"this_property": ["r²SCAN single point with electric field gradients (10 atoms, 2,160 k-points, spin-polarised): 46 s on 16 vCPUs (Intel Xeon).", "r²SCAN single point with electric field gradients on a coarser k-mesh as a check (10 atoms, 1,078 k-points, spin-polarised): 78 s on 4 vCPUs (Intel Xeon).", "r²SCAN single point (10 atoms, 504 k-points, spin-polarised): 17 s on 16 vCPUs (AMD EPYC).", "Together these used 22 vCPU-minutes."]}}